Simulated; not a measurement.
{"formula": "Cu3(PO4)F3", "space_group": "R3", "property": "band gap and magnetic moments under pressure", "method": {"name": "r²SCAN, from cells of slightly less and more volume with the shape and atoms relaxed, at 0 K", "program": "dft", "known_error": "In our tests of r²SCAN on nine mostly stiff crystals without moments, the gap's dE/d ln V was on average 1.0 eV from the measured one and its dE/dP 7 meV per GPa, though a soft crystal's error per GPa can be many times that, and those tests say nothing of a magnet's slopes."}, "notes": ["The remaining notes are on the crystal's structure and ground state.", "r²SCAN can choose the wrong magnetic order, or give one to a crystal that really has none."], "caution": "Some of these results are doubtful; see the notes after them.", "structure": {"cell": {"a": 11.045, "c": 4.484}, "sites": [["Cu", "9b", 0.0329, 0.187, 0], ["P", "3a", 0, 0, 0.5496], ["O", "3a", 0, 0, 0.1938], ["O", "9b", 0.0408, 0.8932, 0.6586], ["F", "9b", 0.1311, 0.3833, 0.9486]], "relaxed_in": "r²SCAN", "starting_structure": "a calculated one from the Open Quantum Materials Database"}, "values": {"gap_slope_with_pressure_meV_per_GPa": 14.7, "gap_slope_with_log_volume_eV": -0.62, "least_direct_gap_slope_with_log_volume_eV": -1.2, "log_moment_slope_with_log_volume": -0.04, "hydrostatic_bulk_modulus_GPa": 42.3}, "ground_state": {"method": "r²SCAN", "program": "dft", "energy_above_hull_meV_per_atom": 127, "band_gap_eV": 1.67, "magnetic_order": "antiferromagnetic"}, "notes_on_the_results": {"notes": ["With 2% less and more volume (steps of 0.02 in ln V), and the shape and atoms relaxed, in the same magnetic order, the pressure changes by +0.89 and −0.80 GPa, which is a bulk modulus of 42.3 GPa. Each 1% of volume changes a by 0.43% and c by 0.13%.", "The r²SCAN gap changes by +12 meV when squeezed and by −13 meV when stretched, so dE/d ln V is −0.62 eV and dE/dP is 14.7 meV per GPa.", "The least direct gap changes by +24 meV when squeezed and by −24 meV when stretched, so its dE/d ln V is −1.20 eV and its dE/dP is 28.3 meV per GPa.", "The integral of the spin density's size, which is 0.26 μB per atom, changes by +0.07% when squeezed and by −0.09% when stretched, so d ln m/d ln V is −0.04.", "A slope of under 1 eV in the volume is within the method's error, so even its sign is unsure.", "The remaining notes are on the crystal's structure and ground state.", "Without a U, the gap in r²SCAN of a compound with moments on an open d shell can be several times too narrow."]}, "run_times": {"this_property": ["r²SCAN relaxation in a fixed cell, 5 runs (22 atoms, 162 k-points, spin-polarised): from 17 s (1 step) to 43 s (6 steps) on 16 vCPUs (AMD EPYC), summing to 2.4 min.", "r²SCAN single point with band energies, 3 runs (22 atoms, 162 k-points, spin-polarised): from 14 s to 38 s (both of those: bands at 16 k-points) on 16 vCPUs, summing to 68 s.", "Together these used 57 vCPU-minutes."]}}